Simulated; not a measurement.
{"formula": "Ca5Bi3", "space_group": "P6_3/mcm", "property": "electron–phonon coupling and superconductivity", "method": {"name": "An attempt at harmonic phonons and their coupling to the electrons by linear response in r²SCAN, without spin–orbit coupling, and then at the isotropic Eliashberg equations, with an assumed μ* of 0.13, the conventional value (arXiv:cond-mat/9604124), which we take at the phonons' root mean square energy", "program": "dft", "known_error": "In our tests on 39 superconductors it gave 0.3 to 5.5 times the measured transition temperature, and typically 1.3 times, on 20 its λ was typically 1.5 times the value inferred from experiment, and a few metals that hardly superconduct, or don't, got transitions of up to 12 K."}, "notes": ["The second relaxation and the linear response have no dispersion forces."], "caution": "Some of these results are doubtful; see the notes after them.", "values": {"electron_phonon_coupling_lambda": null, "superconducting_temperature_K": null}, "structure": {"cell": {"a": 9.161, "c": 7.05}, "sites": [["Ca", "4d", "1/3", "2/3", 0], ["Ca", "6g", 0.2498, 0, 0.25], ["Bi", "6g", 0.6105, 0, 0.25]], "relaxed_in": "r²SCAN+rVV10", "starting_structure": "a calculated one from the Materials Cloud three-dimensional crystals database, as copied in the data set Massive Atomic Diversity"}, "ground_state": {"method": "r²SCAN+rVV10", "program": "dft", "energy_above_hull_meV_per_atom": 11, "magnetic_order": "ferromagnetic", "kind_of_order_is_decided_in_this_method": false}, "notes_on_the_results": {"notes": ["No value is given. The ground state has moments, which a run in PBEsol didn't keep, and this calculation is of the crystal without them.", "It is a semimetal or a poor metal, with a plasma energy of 1.0 eV in r²SCAN, whose few carriers depend too much on the functional and the mesh. The run for the linear response has 4.8 times as many states at the Fermi level as the ground state's, so its coupling could be that of another state. Relaxed again, its volume is 1.9% larger. The run's numbers follow all the same. They may be far off.", "The DFT code relaxed the crystal again in r²SCAN, where its volume is 1.9% larger. Linear response gave its harmonic phonons and their coupling to the electrons, on a mesh that stands for a supercell 14 Å wide. The electrons' smearing of 0.4 eV, with which the phonons were calculated, can hide a weak charge-density wave. For the sums over the Fermi surface, the phonons and their coupling were interpolated onto a much denser mesh.", "Coupling: λ = 0.70, with 0.49 states per eV per atom at r²SCAN's Fermi level. The density of states is averaged over much less than 0.1 eV, and a mean over that range differs from it. The phonons that couple have a logarithmic mean of 7.9 meV and a root mean square of 9.4 meV, so λ⟨ω²⟩ = 62 meV². That product goes inversely as the mass of the atoms that move, so it weighs light atoms most, and compares the strength of scattering only between crystals of like masses. The highest phonon is 28.8 meV.", "Phonons under 7.5 meV give half of λ. By wavevector, the 21% of the zone that couples most strongly gives half. The three lowest of the 48 branches give 16%. By the atoms that move, Ca gives 0.34 and Bi gives 0.36.", "Transition: the isotropic Eliashberg equations give 2.3 K with an assumed repulsion of μ* = 0.13 at the phonons' root mean square energy, 3.1 K with 0.10 and 1.6 K with 0.16. McMillan's formula gives 2.4 K, and Allen and Dynes's 2.5 K.", "The anisotropic equations, which let the gap vary over the Fermi surface as it can in a clean crystal, and follow the density of states away from the Fermi level, give 2.3 K. At a quarter of that temperature, the middle 90% of the states at the Fermi level have gaps of 0.31 to 0.38 meV, a spread of 19% of their mean.", "The coupling makes the electrons 1 + λ = 1.70 times as heavy, and with that their heat capacity over the temperature is γ = 15.74 mJ/(mol K²) per formula unit. The bands alone give a plasma energy of E = 1.0 eV and a Fermi speed of v = 0.16 × 10⁶ m/s, in the mean over directions. Without defects, the London penetration depth is then ħc√(1 + λ)/E = 263 nm. Mitrović's fit gives a superconducting gap of Δ = 0.352 meV for the isotropic transition, and so a coherence length of ħv/(πΔ(1 + λ)) = 54.6 nm.", "With an eighth of the points on the mesh for the Fermi surface, λ comes out within 1%, and the transition within 0.1 K. The density of states on the mesh for the Fermi surface is 3% below the converged one, so λ is probably about as much too low. The figure that is given for the states at the Fermi level is the converged one, and not the mesh's. The phonons' own mesh wasn't refined.", "The Fermi level lies on a narrow peak, where the density of states is 62% above its mean over about 0.2 eV either way. The smeared phonons don't feel that peak, and scattering would wash it out, so λ may be too high. Spin–orbit coupling is left out, which may matter with Bi.", "The remaining notes are on the crystal's structure and ground state.", "The crystal lies 11 meV per atom above another structure of this formula, one from the Materials Project in space group Pnma.", "The magnetic order is undecided, since a rougher run with opposed spins, which are slight within the atomic spheres, ended near or below parallel spins and wasn't followed up. DFT often gives a metal weak moments that the real one lacks, so this one's may not be real."]}, "run_times": {"this_property": ["r²SCAN single point (16 atoms, 36 k-points): 17 s on 4 vCPUs (Intel Xeon).", "r²SCAN single point (16 atoms, 252 k-points): 16 s on 16 vCPUs (Intel Xeon).", "r²SCAN relaxation (16 atoms, 96 k-points, 5 steps): 21 s on 16 vCPUs (Intel Xeon).", "r²SCAN DFPT electron–phonon coupling with its ground state, Boltzmann resistivity and Eliashberg equations (16 atoms, 4×4×4 k-mesh, 2×2×2 q-mesh, 12×12×12 fine k- and q-mesh): 30 min on 60 vCPUs (Intel Xeon).", "Together these used 30 vCPU-hours."]}}